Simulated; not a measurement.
{"formula": "Co2As", "space_group": "Amm2", "property": "surface energy and work function", "of": {"face": "(1 3 1)", "terminations": ["0.5 As (out of CoAs), with 2 As at 1.16 Å beneath it as cut", "CoAs0.5 (out of CoAs), with 3 Co at 0.53 Å beneath it as cut"]}, "method": {"name": "r²SCAN on a slab", "program": "dft", "known_error": "In our r²SCAN tests on four faces of Fe and Ni, work functions were 0.25 to 1.0 eV too low, and Fe's mean surface energy matched measurement; other magnets' are untested."}, "notes": ["The surface stress is rough: in our test on one face of a metal, it went from 0.8 to 1.9 N/m with the mesh and the thickness.", "The moments are sizes, for each element's outermost atoms, however deep those lie. Each is within a sphere whose radius is about 0.4 of its atom's shortest bond, so a change in that bond at the face changes the value by that alone.", "The cut shares one plane's atoms unevenly between the two sides, and a face that ends in a whole plane can have very different values.", "The cut breaks 28.4 Co–As (2.25 to 2.61 Å) and 25.2 Co–Co (2.60 to 2.92 Å) bonds per nm², for the two new faces together.", "The slab's two sides differ, so its energy and stress are their means, and any pair of numbers is in the order of the terminations.", "The slab is bare and stoichiometric. A learned potential (PET-OMat) chose its cut and starting positions, from which r²SCAN relaxed it, with its middle held. A reconstruction may have been missed, and no other thickness was tried.", "The remaining notes are on the crystal's structure and ground state.", "r²SCAN puts the magnetic metals Cr, Fe and Co too low in energy beside many of their compounds, so one that has been made can seem unstable, most of all where that element is among its competing phases.", "r²SCAN can give a metal moments that are too large, or that the real one lacks, and can choose the wrong order."], "caution": "Some of these results are doubtful; see the notes after them.", "structure": {"cell": {"a": 3.572, "b": 10.393, "c": 5.873}, "sites": [["Co", "2a", 0, 0, 0], ["Co", "2b", 0.5, 0, 0.3224], ["Co", "4d", 0, 0.1912, 0.3651], ["Co", "4e", 0.5, 0.1257, 0.7054], ["As", "2a", 0, 0, 0.5848], ["As", "4e", 0.5, 0.17, 0.0767]], "relaxed_in": "r²SCAN", "starting_structure": "a calculated one from the Materials Project", "slab": {"atoms": 90, "thickness_A": 11.5, "surface_cell": {"a": 6.87, "b": 13.91, "gamma": 95.4}}}, "values": {"mean_surface_energy_J_per_m2": 1.27, "work_function_eV": [4.69, 4.47], "mean_tensile_surface_stress_averaged_over_directions_N_per_m": 2.1, "outer_atoms_move_out_from_slab_middle_A": [{"As": -0.08}, {"Co": {"least": -0.43, "greatest": -0.21}, "As": 0.22}], "moment_within_spheres_of_topmost_atoms_μB": [{"Co": 1.59}, {"Co": {"least": 1.42, "greatest": 2.2}}], "their_moment_within_spheres_in_the_crystal_μB": [{"Co": 1.62}, {"Co": 0.36}]}, "ground_state": {"method": "r²SCAN", "program": "dft", "energy_above_hull_meV_per_atom": 136, "magnetic_order": "antiferromagnetic"}, "notes_on_the_results": {"notes": ["Relaxing forms new Co–Co bonds of 2.28 Å in place of severed ones.", "It moves Co atoms by up to 1.9 Å, so the values are of a face that has rearranged, and may no longer end as it was cut.", "The slab was started in the crystal's magnetic order, and no other was tried, but the spins of some Co atoms near a face turned over.", "Another cut of this face gives 1.2 J/m², as the mean of its two sides.", "The remaining notes are on the crystal's structure and ground state.", "The crystal's relaxation began in space group P-62m with 9 atoms in the primitive cell, and didn't keep that symmetry.", "Another structure of this formula, one built by analogy with a form of Co₂P, in space group Pnma, lies 8 meV per atom below the crystal.", "A non-collinear magnetic order, of which none was calculated, is likely to be lower."]}, "run_times": {"this_property": ["The learned potential PET-OMat, first guess at the structure, which DFT may not use (18 atoms): 13 s on 4 vCPUs (AMD EPYC).", "The learned potential PET-OMat, screening and relaxations of candidate slabs, 4 runs (at most 96 atoms): from 57 s (1 face) to 6.2 min (11 faces) on 16 vCPUs, summing to 13 min.", "r²SCAN relaxation in a fixed cell, 4 runs (spin-polarised, cell with vacuum): from 10 min (36 atoms, 77 k-points, 9 steps) to 65 min (90 atoms, 18 k-points, 15 steps) on 16 vCPUs (Intel Xeon), summing to 2.1 h.", "r²SCAN single point, 7 runs (spin-polarised): from 2.1 min (18 atoms, 1,120 k-points) to 33 min (90 atoms, 32 k-points, cell with vacuum) on 16 vCPUs (Intel Xeon), summing to 90 min.", "Together these used 61 vCPU-hours.", "These runs were for 4 cuts of its faces together."]}}